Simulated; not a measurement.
{"formula": "LaAlBi2", "space_group": "P6/mmm", "property": "optical response and colour of a metal", "method": {"name": "r²SCAN+rVV10", "program": "dft", "known_error": "In our tests on 21 metals, its reflectance near 633 nm missed the measured one by 4 percentage points in the median, but by 19 to 28 in copper, TiN and AuAl₂, and in an earlier test by 38 in VN."}, "notes": ["The spectrum is that of independent particles, without local fields or spin–orbit coupling. The free electrons' damping isn't calculated, but taken as 0.1 eV. The transitions between bands are smeared by 0.1 eV, and their lifetimes, which would smooth peaks and dips, are left out.", "A reflectance is a flat surface's at normal incidence, and the colour is that of its mirror reflection in daylight. They and ε are means over polarisations. The film is free-standing and has that mean ε, and the sunlight is AM1.5G. The sphere is far smaller than the wavelength, and a value for a range is a mean over photon energy. The dip is the lowest clear local minimum from 390 to 750 nm, and its place is only rough.", "r²SCAN+rVV10 misplaces the f levels of La, so the transitions from or to them are unreliable.", "The lowest plasmon is taken as the first energy at which ε₁ rises through zero with an ε₂ under 2, or under 5 if that zero is sharp. The strongest peak of energy loss can lie far higher. Over 8 eV ε₁ often grazes zero, so the plasmon can be many eV wide, and another zero could have counted. Its energy hasn't been tested against measurement."], "values": {"unscreened_plasma_energy_of_free_electrons_eV": 3.03, "least_unscreened_plasma_energy_over_polarisations_eV": 2.04, "polarisation_of_plasmon_and_onset": "along c", "lowest_plasmon_eV": 13.39, "interband_onset_eV": null, "reflectance_percent": {"450 nm": 51, "550 nm": 51, "633 nm": 55, "650 nm": 55}, "permittivity_at_633_nm": {"ε1": -1.3, "ε2": 19}, "dip_in_reflectance": {"wavelength_nm": 500, "reflectance_percent": 49}, "interband_ε2": {"0.5 eV": 76, "0.75 eV": 49, "1 eV": 32, "1.25 eV": 25, "1.5 eV": 23, "2 eV": 18, "3 eV": 18, "5 eV": 8.2}, "plasmonic_quality_−ε1/ε2_at_633_nm": 0.07, "colour_CIELAB": {"L*": 77, "a*": 3, "b*": 1, "C*": 3}, "sunlight_absorbed_by_an_opaque_piece_percent": 42, "daylight_through_a_10_nm_film_percent": 27, "width_of_hyperbolic_range_eV": 0.0, "absorption_of_a_small_sphere_in_water_um2_per_um3": {"400 to 700 nm": 14, "700 to 1350 nm": 4.8}, "mean_interband_ε2_from_800_to_2500_nm": 37}, "structure": {"cell": {"a": 13.76, "c": 4.336}, "sites": [["La", "6l", 0.2266, 0.4532, 0], ["Al", "6j", 0.185, 0, 0], ["Bi", "1b", 0, 0, 0.5], ["Bi", "2d", "1/3", "2/3", 0.5], ["Bi", "3f", 0.5, 0, 0], ["Bi", "6k", 0.3258, 0, 0.5]], "relaxed_in": "r²SCAN+rVV10", "starting_structure": "a guess, made by putting other elements into another crystal's structure, and relaxing or resizing it with learned potentials"}, "ground_state": {"method": "r²SCAN+rVV10", "program": "dft", "energy_above_hull_meV_per_atom": 42, "magnetic_order": "none"}, "notes_on_the_results": {"notes": ["The free electrons' plasma energy is 3.03 eV (2.0 across c and 4.4 along c). The plasmon is given for light polarised along c, where the crystal conducts best. With the transitions between bands, the lowest plasmon lies at 13.39 eV, where that polarisation's ε₁ rises through zero and ε₂, with the free electrons' part, is 0.43.", "For light polarised along c, the ε₂ of the transitions between bands is already over 1 at 0.3 eV, the lowest energy that is looked at, so no onset is given. A clear window, in which it stays under 1 just above the plasmon, is looked for only where the plasmon lies under 5 eV.", "At 633 nm, by axis, ε is 2.7 + 18i across c and −9.2 + 20i along c. Depending on the polarisation, it reflects 50% across c and 64% along c, a contrast of 14 points.", "The absorption of a small sphere of it in water has no strong, clear peak between 0.5 and 5 eV, but rises to 63 μm² per μm³ by 5 eV. The sphere's plasmon needs ε₁ near −3.5 and a small ε₂.", "From 0.68 eV to 3.08 eV, ε₁ is negative for one polarisation and positive for another. But to count as hyperbolic it has to be larger in size than ε₂ in both, and no such range is 0.05 eV wide. Within that stretch it comes nearest at 1.28 eV, where ε is 7.8 + 26i across c and −24 + 23i along c."]}, "run_times": {"this_property": ["r²SCAN+rVV10 single point with independent-particle optics (24 atoms, 160 k-points, 397 bands, k·p interpolation between the k-points): 3.4 min on 16 vCPUs (Intel Xeon)."]}}